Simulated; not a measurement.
{"formula": "ScRuSb", "space_group": "Pnma", "property": "Bader charges", "method": {"name": "r²SCAN, with Bader's analysis of the density", "program": "our DFT code", "known_error": "In our tests on over 100 crystals, our DFT code's and VASP's mean charges of an element differed by 0.01 e in the median, and by about 0.3 e at most, in perchlorates, where our DFT code's match a calculation with all the electrons."}, "notes": ["A Bader charge is not an oxidation state: in a salt it's usually smaller, and in an alloy it also counts how the atoms share the space.", "Our own script averages the atoms' charges, and gives any maximum of the density on a bond between two like atoms of a non-metal or metalloid to those atoms.", "Electrons between the atoms, as in an electride, count as an atom's unless the density has a maximum there.", "The values leave out spin–orbit coupling."], "values": {"mean_charges_e": {"Sc": 1.55, "Ru": -1.02, "Sb": -0.53}, "mean_basin_volumes_Å3": {"Sc": 11.6, "Ru": 21.5, "Sb": 24.4}}, "structure": {"cell": {"a": 6.837, "b": 4.475, "c": 7.509}, "sites": [["Sc", "4c", 0.0057, 0.25, 0.2104], ["Ru", "4c", 0.3491, 0.25, 0.9469], ["Sb", "4c", 0.2287, 0.25, 0.6113]], "relaxed_in": "r²SCAN", "starting_structure": "a calculated one from the Alexandria database"}, "ground_state": {"method": "r²SCAN", "program": "our DFT code", "energy_above_hull_meV_per_atom": 51, "magnetic_order": "none"}, "run_times": {"this_property": ["Our DFT code, r²SCAN single point with Bader charges (12 atoms, 400 k-points): 18 s on 16 vCPUs (Intel Xeon)."]}}